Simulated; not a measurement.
{"formula": "Cu2SnTe4", "space_group": "I-42m", "property": "Mössbauer parameters", "of": {"nucleus": "119Sn"}, "method": {"name": "r²SCAN+rVV10", "program": "dft", "known_error": "In our tests its isomer shifts missed 27 measured ones by 0.12 mm/s on average, and its splittings were typically a quarter off, and too large for tin(II)."}, "notes": ["The parameters are for atoms at rest. Velocities are for the γ ray of 23.87 keV. The splitting has the sign of eQVzz, for the excited level's tabulated quadrupole moment Q of −132 mb (Stone, IAEA, INDC(NDS)-0833, 2021).", "The isomer shift is against CaSnO₃ or SnO₂, from the density at the nucleus by a straight line that is fitted to the measured shifts of 27 sites. How well it ranks similar crystals hasn't been tested.", "Spin–orbit coupling is left out, which can move the gradients at and beside Sn and Te. In our tests it moved some heavy elements' by next to nothing, and Bi's in Bi₂Se₃ by over half."], "values": {"sites": {"Sn": {"isomer_shift_mm_per_s": 2.09, "quadrupole_splitting_mm_per_s": -0.14, "Vzz_1e21_V_per_m2": 1.74, "asymmetry": 0, "Vzz_axis": "along c"}}}, "structure": {"cell": {"a": 5.975, "c": 11.191}, "sites": [["Cu", "4d", 0, 0.5, 0.25], ["Sn", "2a", 0, 0, 0], ["Te", "8i", 0.2162, 0.2162, 0.372]], "relaxed_in": "r²SCAN+rVV10", "starting_structure": "a calculated one from the Alexandria database"}, "ground_state": {"method": "r²SCAN+rVV10", "program": "dft", "energy_above_hull_meV_per_atom": 57, "magnetic_order": "none"}, "notes_on_the_results": {"notes": ["By Löwdin's projections, Sn's valence shell holds 1.45 s and 2.28 p electrons, of which the p orbital along the axis of Vzz holds 0.76 electrons, and the two across it 0.76 each on average. These counts move charge from anions to cations, so they compare only between sites with like neighbours, and to about 0.03 electron. In our tests an imbalance of under 0.2 electron followed the gradient poorly. In a few test crystals an s electron was worth about +3.6 mm/s of shift, and a p electron −0.4."]}, "run_times": {"this_property": ["r²SCAN+rVV10 single point with electric field gradients, 2 runs (7 atoms): 15 s (972 k-points) and 22 s (2,025 k-points) on 16 vCPUs (AMD EPYC).", "r²SCAN+rVV10 single point (7 atoms, 432 k-points): 44 s on 4 vCPUs (Intel Xeon).", "Together these used 13 vCPU-minutes."]}}